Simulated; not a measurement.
{"property": "formation energy and charge levels of a defect in a 2D semiconductor or insulator", "host": "monolayer SnS (puckered)", "formula": "SnS", "defect": "a vacancy on a site of Sn beside a vacancy on a site of S", "symbol": "v_Sn–v_S", "series": ["Atoms on a site of Sn, beside a vacancy on a site of S, in monolayer SnS, with what is put in changing", "Monolayers with a vacancy on the site of a cation beside a vacancy on the site of an anion, with the host changing"], "method": "Plane-wave PAW DFT in our DFT code, on a free-standing monolayer that repeats only in its plane, with no symmetry and no vibrations. r²SCAN+rVV10 made 78 rough relaxations in a cell of 48 sites at one k-point, from different sites, remade bonds, random moves and net spins, and from the lowest neutral shapes among 120 relaxations in a learned potential. The search had no starts from the learned potential PET-MAD. In 3,051 other cases its starts gave a neutral form over 0.1 eV (4% of a typical gap) below the other first starts' in 1.0%, and such a form of another defect in 2.4%. That test covered only neutral states. r²SCAN+rVV10 relaxed the lowest few at each charge in the main cell of 100 sites at Γ, and HSE06, which has no dispersion here, relaxed the lowest few of those, and each charge's shape at the next. r²SCAN+rVV10 also tried HSE06's lowest. rev-vdW-DF2 relaxed only r²SCAN+rVV10's lowest, or failing that HSE06's. Each of these three functionals has its own lattice, which is held. Forces were brought under 0.025 eV/Å. The charges from −2 to +2 were tried. The screened hybrid is a single point on HSE06's structure. It is r²SCAN with a share of exact exchange that follows the sheet's calculated screening, from 10% at short range to 100% at long range. Spin–orbit coupling is only in the values that name it, which are single points with any moment along the normal. Each listed charge's lowest state in the main cell was tested by our DFT code's search for lower electronic states. A charged cell is corrected to a lone defect by our own form of the dielectric-slab correction (after Komsa and others, Phys. Rev. X 4, 031044), with r²SCAN+rVV10's static polarisabilities and the far atoms' potentials. The large cell has 196 sites.", "lab_check_and_known_error": "This kind missed its lab check for levels, sites and ionisation energies, and passed it for the type of doping. The levels were measured by tunnelling in Mo and W dichalcogenides on substrates, while these sheets are free, and are themselves uncertain by 0.1 to 0.35 eV. With spin–orbit shifts added, HSE06's one-electron levels missed 21 measured depths by 0.30 eV on average (14% of the gap, against a mark of 10%), mostly by being shallower, and ordered 87% of clearly different pairs rightly. Its charge transition levels missed 12 by 0.29 eV (15%), the screened hybrid's by 0.27 (14%), and both ordered only 55% rightly. HSE06 had the measured type of doping in 24 of 26 cases, and the site, shape or spin in 10 of 14, some of them measured on thicker crystals, and two hosts' ionisation energies missed by 3% on average. Before doubtful measurements were set aside those were 25 of 29, 10 of 15 and, for three hosts, 6%. No formation energy was checked against a measurement. In r²SCAN+rVV10, and mostly in Mo and W dichalcogenides, a cell about twice as large moved formation energies and levels by 0.02 eV on average (under 1% of the mean energy or gap), though a shallow carrier's can move by 0.2. In that functional VASP repeated 49 formation energies to 0.02 eV on average (0.7% of their mean size), and 99 levels to under 0.01 eV (0.3% of the gap). In 59 cases from across this kind, a search with three times the starts found an HSE06 state that was over 0.1 eV lower (4% of a typical gap) at 10 of 195 charges, by up to 0.85 eV, though at none in a Mo or W dichalcogenide.", "definitions": "A defect counts as named while its guests stay near their sites and no other atom leaves its own by most of a bond. Other defects of the same atoms, such as swaps, weren't searched in full. Charge transition levels are thermodynamic, between the lowest shapes and spins found at each charge, and include the weakly screened energy of charging a sheet in vacuum. Of the band gaps, only the screened hybrid's and G₀W₀'s have that energy too, so a level just beyond another method's edge (a negative depth) can be inside a free sheet's gap. The screened hybrid's depths can be a few tenths of an eV too large, as its gap is mostly wider than G₀W₀'s and lacks spin–orbit coupling. A substrate or a dielectric would narrow the gap, and make donors and acceptors shallower. A carrier spreads over the cell if its mean weight on the outer half of the atoms is over 60% of that on all. A charge that is only such a carrier isn't counted, and a method that doesn't hold a charge has no value for its levels. A defect that is positive at mid-gap acts as a donor, and one that is negative as an acceptor, while a neutral one may still be a deep trap. There two charges are given where a level lies within 0.1 eV, and a neutral defect's spread carrier counts as given up. The screening length is 2π times the in-plane polarisability. One-electron levels are Kohn–Sham eigenvalues above that method's valence band, aligned by the far atoms with no charge correction. They're among the ten bands on either side of the last filled one, less those that spread over the cell. Without spin or spin–orbit coupling each holds two electrons. HSE06's solid reservoirs have r²SCAN+rVV10's cells, which are scaled to its own minimum unless they hold layers, chains or molecules. In a limit that is rich in one of the host's elements, the monolayer sets the other's, and no further compound is considered. A method in which the monolayer is unstable against its elements has no such limits. Heights count from the bent sheet, and nearest atoms are in Å from the defect's middle, with z along the normal. Moments are Hirshfeld's. A small v is a vacancy.", "notes": ["In HSE06 and r²SCAN+rVV10 neutral v_Sn–v_S is metastable, since the same atoms are lower as another defect, which is described at the end. No barrier between them was calculated, and no other neutral value is of that form.", "v_Sn–v_S(+2) bends or strains the whole cell, so its energy depends on the cell's size.", "v_Sn–v_S(+2) fits the model of its charge poorly, so its correction is less sure.", "v_Sn–v_S(-1) bends or strains the whole cell, so its energy depends on the cell's size.", "v_Sn–v_S(-2) bends or strains the whole cell, so its energy depends on the cell's size.", "v_Sn–v_S(-2) fits the model of its charge poorly, so its correction is less sure.", "At the charge -1 the atoms ended as another defect than HSE06's, or didn't settle, in rev-vdW-DF2 and r²SCAN+rVV10 in the large cell, so those values are left out."], "host_values": {"lattice_constants_Å": {"HSE06": [3.965, 4.439], "r²SCAN+rVV10": [3.959, 4.353], "rev-vdW-DF2": [4.053, 4.243]}, "bonds_in_HSE06_Å": {"Sn–S": [2.57, 2.66]}, "band_gap_eV": {"HSE06": 2.23, "screened hybrid": 3.08, "r²SCAN+rVV10": 1.87, "rev-vdW-DF2": 1.51, "r²SCAN+rVV10 with spin–orbit coupling": 1.79, "G₀W₀ from r²SCAN, on HSE06's structure": 3.07}, "valence_band_from_the_vacuum_eV": {"HSE06": -5.21, "screened hybrid": -5.67, "r²SCAN+rVV10": -4.95, "rev-vdW-DF2": -4.79, "r²SCAN+rVV10 with spin–orbit coupling": -4.96}, "static_screening_length_in_r²SCAN+rVV10_Å": 79.6, "carriers_trapped_by_the_perfect_sheet": {"about": "In the same cells and methods, the sheet with no defect was searched for a pair of holes or of electrons that traps itself, from joined atoms and broken bonds, and in HSE06 for a single carrier, from a few distortions. A positive depth means that they are lower trapped than in the band, and a negative one that the state is metastable. No barrier to trapping was calculated, and none of this was checked against a measurement.", "states": [{"carriers": "an electron", "structure_in_HSE06": "Of the host's atoms, these have drawn together: S–Sn from 3.37 to 2.67 Å. Of the host's atoms, these have drawn apart: S–Sn from 2.66 to 3.12 Å, S–Sn from 2.66 to 3.15 Å and S–Sn from 2.66 to 3.26 Å. The sheet bends by 0.3 Å across the cell. The largest moment is 0.31 μB, on Sn.", "transition": "(0/-1)", "below_the_conduction_band_eV": {"HSE06": -0.44, "screened hybrid": -0.01}}, {"carriers": "two electrons", "structure_in_HSE06": "Of the host's atoms, these have drawn together: S–Sn from 3.37 to 2.61 Å, S–Sn from 3.37 to 2.69 Å, S–Sn from 3.37 to 2.75 Å and Sn–Sn from 4.16 to 3.01 Å. Of the host's atoms, these have drawn apart: S–Sn from 2.66 to 3.18 Å, S–Sn from 2.66 to 3.24 Å and S–Sn from 2.66 to 3.52 Å. The sheet bends by 0.4 Å across the cell.", "transition": "(0/-2)", "below_the_conduction_band_eV": {"HSE06": -0.16, "screened hybrid": 0.28, "r²SCAN+rVV10": -0.3}}, {"carriers": "a hole", "structure_in_HSE06": "No bond is made or broken. The sheet bends by 0.2 Å across the cell. The largest moment is 0.32 μB, on Sn.", "transition": "(+1/0)", "above_the_valence_band_eV": {"HSE06": -0.15, "screened hybrid": 0.23}}, {"carriers": "two holes", "structure_in_HSE06": "Of the host's atoms, these have drawn together: S–Sn from 3.37 to 2.60 Å (×2). Of the host's atoms, these have drawn apart: S–Sn from 2.66 to 3.47 Å (×2). The sheet bends by 0.5 Å across the cell.", "transition": "(+2/0)", "above_the_valence_band_eV": {"HSE06": -0.08, "screened hybrid": 0.26, "r²SCAN+rVV10": -0.36}}]}, "formation_energy_eV_per_formula_unit": {"HSE06": -0.82, "r²SCAN+rVV10": -0.77, "rev-vdW-DF2": -0.83}}, "formation_energy_when_neutral_eV": {"caution": "Some of these results are doubtful; see the notes after them.", "from α-Sn and α-S": {"HSE06": 1.98, "r²SCAN+rVV10": 2.15, "rev-vdW-DF2": 2.14, "r²SCAN+rVV10 in the large cell": 2.14}, "Sn-rich": {"HSE06": 1.17, "r²SCAN+rVV10": 1.38, "rev-vdW-DF2": 1.31}, "S-rich": {"HSE06": 1.17, "r²SCAN+rVV10": 1.38, "rev-vdW-DF2": 1.31}, "notes_on_the_results": {"caution": ["At the charge 0 the same atoms were 0.2 eV lower as another defect, in HSE06, which isn't counted."]}}, "energy_to_part_it_into_its_two_neutral_defects_eV": {"HSE06": 1.61, "r²SCAN+rVV10": 1.69, "rev-vdW-DF2": 1.66}, "charge_with_the_Fermi_level_at_mid_gap": {"HSE06": "0", "screened hybrid": "0", "r²SCAN+rVV10": "0"}, "charges_stable_within_the_gap": {"HSE06": [2, 0, -1, -2], "screened hybrid": [2, 0, -1, -2]}, "charge_transition_levels": [{"transition": "(+2/+1)", "from_the_vacuum_eV": {"HSE06": -4.91, "screened hybrid": -5.08, "r²SCAN+rVV10": -5.05, "r²SCAN+rVV10 with spin–orbit coupling": -5.06, "r²SCAN+rVV10 in the large cell": -5.05}, "above_the_valence_band_eV": {"HSE06": 0.3, "screened hybrid": 0.6, "r²SCAN+rVV10": -0.09, "r²SCAN+rVV10 with spin–orbit coupling": -0.1, "r²SCAN+rVV10 in the large cell": -0.1}, "below_the_conduction_band_eV": {"HSE06": 1.93, "screened hybrid": 2.49, "r²SCAN+rVV10": 1.96, "r²SCAN+rVV10 with spin–orbit coupling": 1.88, "r²SCAN+rVV10 in the large cell": 1.97}, "notes_on_the_results": {"caution": ["In HSE06 the charge +1 is never the lowest (negative U)."]}}, {"transition": "(+1/0)", "caution": "Some of these results are doubtful; see the notes after them.", "from_the_vacuum_eV": {"HSE06": -5.05, "screened hybrid": -5.1, "r²SCAN+rVV10": -5.03, "r²SCAN+rVV10 with spin–orbit coupling": -5.04, "r²SCAN+rVV10 in the large cell": -5.03}, "above_the_valence_band_eV": {"HSE06": 0.16, "screened hybrid": 0.57, "r²SCAN+rVV10": -0.07, "r²SCAN+rVV10 with spin–orbit coupling": -0.08, "r²SCAN+rVV10 in the large cell": -0.08}, "below_the_conduction_band_eV": {"HSE06": 2.07, "screened hybrid": 2.51, "r²SCAN+rVV10": 1.94, "r²SCAN+rVV10 with spin–orbit coupling": 1.86, "r²SCAN+rVV10 in the large cell": 1.95}, "notes_on_the_results": {"caution": ["At the charge 0 the same atoms were 0.2 eV lower as another defect, in HSE06, which isn't counted. In HSE06 the charge +1 is never the lowest (negative U)."]}}, {"transition": "(0/-1)", "caution": "Some of these results are doubtful; see the notes after them.", "from_the_vacuum_eV": {"HSE06": -3.58, "screened hybrid": -3.78, "r²SCAN+rVV10": -3.6, "r²SCAN+rVV10 with spin–orbit coupling": -3.62}, "above_the_valence_band_eV": {"HSE06": 1.63, "screened hybrid": 1.89, "r²SCAN+rVV10": 1.36, "r²SCAN+rVV10 with spin–orbit coupling": 1.34}, "below_the_conduction_band_eV": {"HSE06": 0.6, "screened hybrid": 1.19, "r²SCAN+rVV10": 0.51, "r²SCAN+rVV10 with spin–orbit coupling": 0.45}, "notes_on_the_results": {"caution": ["At the charge 0 the same atoms were 0.2 eV lower as another defect, in HSE06, which isn't counted."]}}, {"transition": "(-1/-2)", "from_the_vacuum_eV": {"HSE06": -3.35, "screened hybrid": -3.36, "r²SCAN+rVV10": -3.41, "r²SCAN+rVV10 with spin–orbit coupling": -3.42}, "above_the_valence_band_eV": {"HSE06": 1.87, "screened hybrid": 2.32, "r²SCAN+rVV10": 1.55, "r²SCAN+rVV10 with spin–orbit coupling": 1.54}, "below_the_conduction_band_eV": {"HSE06": 0.37, "screened hybrid": 0.77, "r²SCAN+rVV10": 0.32, "r²SCAN+rVV10 with spin–orbit coupling": 0.24}}, {"transition": "(+2/0)", "caution": "Some of these results are doubtful; see the notes after them.", "from_the_vacuum_eV": {"HSE06": -4.98, "screened hybrid": -5.09, "r²SCAN+rVV10": -5.04, "rev-vdW-DF2": -5.03, "r²SCAN+rVV10 with spin–orbit coupling": -5.05, "r²SCAN+rVV10 in the large cell": -5.04}, "above_the_valence_band_eV": {"HSE06": 0.23, "screened hybrid": 0.58, "r²SCAN+rVV10": -0.08, "rev-vdW-DF2": -0.23, "r²SCAN+rVV10 with spin–orbit coupling": -0.09, "r²SCAN+rVV10 in the large cell": -0.09}, "below_the_conduction_band_eV": {"HSE06": 2.0, "screened hybrid": 2.5, "r²SCAN+rVV10": 1.95, "rev-vdW-DF2": 1.74, "r²SCAN+rVV10 with spin–orbit coupling": 1.87, "r²SCAN+rVV10 in the large cell": 1.96}, "notes_on_the_results": {"caution": ["At the charge 0 the same atoms were 0.2 eV lower as another defect, in HSE06, which isn't counted."]}}], "agreement_of_the_methods": "HSE06, r²SCAN+rVV10 and rev-vdW-DF2 agree on the sign of the formation energy from the elements, and span 0.17 eV, or 8% of the largest. HSE06, screened hybrid and r²SCAN+rVV10 agree on its charge at mid-gap. From the vacuum, the 3 functionals' (+2/+1) levels span 0.17 eV, or 8% of HSE06's gap. From the vacuum, the 3 functionals' (+1/0) levels span 0.07 eV, or 3% of HSE06's gap. From the vacuum, the 3 functionals' (0/-1) levels span 0.20 eV, or 9% of HSE06's gap. From the vacuum, the 3 functionals' (-1/-2) levels span 0.06 eV, or 3% of HSE06's gap. From the vacuum, the 4 functionals' (+2/0) levels span 0.11 eV, or 5% of HSE06's gap.", "states": [{"charge": 2, "method": "HSE06", "net_spin_μB": 0, "structure": "One S lies 0.75 Å inwards and 1.36 Å sideways from a site of S, with 2 Sn at 2.56 and 2.64 Å. From it, that site's other neighbours are 1 Sn at 4.42 Å. One S lies 0.67 Å inwards and 0.91 Å sideways from a site of S, with 4 Sn at 2.63, 2.66, 2.74 and 2.80 Å. One Sn lies 0.42 Å inwards and 1.05 Å sideways from a site of Sn, with 3 S at 2.59, 2.74 and 2.77 Å. A site of Sn is empty. A site of S is empty. Of the host's atoms, these have drawn together: S–Sn from 3.37 to 2.43 Å and S–Sn from 3.37 to 2.75 Å. The sheet bends by 0.5 Å across the cell.", "Bader_charges_e": ["S -1.05", "S -1.07", "Sn +1.09"], "one_electron_levels_in_the_gap_eV": {"HSE06": [], "r²SCAN+rVV10 with spin–orbit coupling": ["1.18 (×2): empty"]}, "charge_correction_eV": 1.94, "nearest_atoms": ["S 0.86 0.32 -0.58", "S -1.93 -2.17 -0.58", "Sn -1.74 0.15 0.86", "Sn -0.06 2.67 -1.35", "Sn -0.18 -1.24 -2.31", "S -2.35 1.40 -1.32", "S -4.36 -0.71 1.08", "Sn -2.21 -3.58 1.65", "Sn -4.35 -1.05 -1.44", "Sn 1.45 -3.15 0.91", "Sn 3.78 3.54 -1.41", "Sn 3.45 -0.92 -1.57", "S -0.35 3.43 1.10", "S -4.32 3.54 1.07", "S 3.55 3.55 1.10", "Sn -4.30 -5.71 -1.50", "S 4.09 -1.30 1.00", "Sn -0.45 -5.82 -1.59", "S -4.19 -5.08 1.01", "S 1.69 -2.93 -1.64", "S -0.31 -5.19 0.89", "Sn -6.22 1.06 1.44", "S -6.25 -2.96 -1.16"], "next_states_found": [{"higher_by_eV": {"HSE06": 0.05}, "net_spin_μB": 0, "structure": "One S lies 0.69 Å inwards and 1.37 Å sideways from a site of S, with 3 Sn at 2.56, 2.63 and 2.93 Å. From it, that site's other neighbours are 1 Sn at 4.43 Å. One S lies 0.62 Å inwards and 0.89 Å sideways from a site of S, with 4 Sn at 2.63, 2.67, 2.74 and 2.78 Å. One Sn lies 0.46 Å inwards and 1.09 Å sideways from a site of Sn, with 4 S at 2.60, 2.74, 2.81 and 2.93 Å. A site of Sn is empty. A site of S is empty. Of the host's atoms, these have drawn together: S–Sn from 3.37 to 2.50 Å, S–Sn from 3.37 to 2.68 Å and S–Sn from 3.37 to 2.75 Å. Of the host's atoms, these have drawn apart: S–Sn from 2.66 to 3.34 Å. The sheet bends by 0.5 Å across the cell."}]}, {"charge": 1, "method": "HSE06", "net_spin_μB": 1, "structure": "One S lies 0.64 Å inwards and 1.37 Å sideways from a site of S, with 3 Sn at 2.54, 2.62 and 2.85 Å. From it, that site's other neighbours are 1 Sn at 4.41 Å. One S lies 0.60 Å inwards and 0.91 Å sideways from a site of S, with 4 Sn at 2.63, 2.65, 2.75 and 2.80 Å. One Sn lies 0.51 Å inwards and 1.04 Å sideways from a site of Sn, with 4 S at 2.59, 2.75, 2.85 and 2.88 Å. A site of Sn is empty. A site of S is empty. Of the host's atoms, these have drawn together: S–Sn from 3.37 to 2.66 Å and S–Sn from 3.37 to 2.77 Å. The sheet bends by 0.3 Å across the cell.", "largest_moments_μB": ["Sn 0.34", "S 0.19", "S 0.17", "S 0.07"], "Bader_charges_e": ["S -1.04", "S -1.06", "Sn +1.08"], "one_electron_levels_in_the_gap_eV": {"HSE06": ["1.09: down, empty, 58% on S, 42% on Sn"], "r²SCAN+rVV10 with spin–orbit coupling": ["0.59: empty"]}, "charge_correction_eV": 0.48, "nearest_atoms": ["S 1.11 0.23 -0.59", "S -1.62 -2.31 -0.60", "Sn -1.36 0.02 0.82", "Sn 0.19 2.53 -1.40", "Sn 0.21 -1.44 -2.28", "S -2.09 1.26 -1.34", "Sn -1.88 -3.67 1.66", "S -4.07 -0.92 1.10", "Sn -4.06 -1.20 -1.41", "Sn 4.13 3.35 -1.34", "Sn 1.87 -3.35 1.08", "S 4.22 -1.24 1.02", "S -0.04 3.29 1.06", "Sn 3.91 -1.20 -1.52", "S 3.89 3.42 1.17", "S -3.99 3.43 1.08", "Sn -3.92 -5.83 -1.48", "Sn -0.07 -5.89 -1.52", "S -3.85 -5.20 1.02", "S 2.04 -3.12 -1.47", "S 0.01 -5.32 0.97", "Sn -5.93 0.84 1.47", "S -5.96 -3.14 -1.15"]}, {"charge": 0, "method": "HSE06", "net_spin_μB": 0, "structure": "One S lies 0.57 Å inwards and 1.35 Å sideways from a site of S, with 3 Sn at 2.54, 2.61 and 2.80 Å. From it, that site's other neighbours are 1 Sn at 4.36 Å. One S lies 0.56 Å inwards and 0.93 Å sideways from a site of S, with 4 Sn at 2.63 (×2), 2.75 and 2.82 Å. One Sn lies 0.56 Å inwards and 1.01 Å sideways from a site of Sn, with 3 S at 2.59, 2.75 and 2.80 Å. From it, that site's other neighbours are 1 S at 2.94 Å. A site of Sn is empty. A site of S is empty. Of the host's atoms, these have drawn together: S–Sn from 3.37 to 2.79 Å and S–Sn from 3.37 to 2.80 Å. The sheet bends by 0.2 Å across the cell.", "Bader_charges_e": ["S -1.03", "S -1.06", "Sn +1.08"], "one_electron_levels_in_the_gap_eV": {"HSE06": [], "r²SCAN+rVV10 with spin–orbit coupling": []}, "nearest_atoms": ["S 0.74 0.40 -0.60", "S -1.96 -2.16 -0.61", "Sn -1.68 0.19 0.78", "Sn -0.19 2.69 -1.44", "Sn -0.07 -1.34 -2.25", "S -2.47 1.40 -1.36", "Sn -2.24 -3.52 1.64", "S -4.43 -0.80 1.11", "Sn -4.43 -1.07 -1.39", "S 3.79 -1.04 1.13", "Sn 3.80 3.44 -1.26", "Sn 1.53 -3.29 1.20", "S -0.39 3.42 1.03", "S 3.55 3.58 1.24", "Sn -4.25 -5.71 -1.49", "S -4.34 3.59 1.07", "Sn 3.68 -1.19 -1.38", "Sn -0.40 -5.74 -1.50", "S -4.19 -5.06 1.00", "S -0.38 -5.20 1.00", "S 1.70 -3.01 -1.34", "Sn 5.56 0.84 1.50", "Sn -6.31 0.94 1.49"], "next_states_found": [{"higher_by_eV": {"HSE06": 0.22}, "net_spin_μB": 0, "structure": "One Sn lies 1.12 Å inwards and 0.33 Å sideways from a site of S, with 3 S at 2.57, 2.63 and 2.83 Å. From it, that site's other neighbours are 1 Sn at 3.64 Å. A site of Sn is empty, and around it S–S is 3.53 Å, against 3.96 Å in the perfect sheet. A site of Sn is empty, and around it S–S is 4.10 Å, against 3.66 Å in the perfect sheet. Of the host's atoms, these have drawn together: S–Sn from 3.37 to 2.78 Å."}]}, {"charge": -1, "method": "HSE06", "net_spin_μB": 1, "structure": "One S lies 1.10 Å inwards and 1.37 Å sideways from a site of S, with 3 Sn at 2.55, 2.58 and 2.69 Å. A site of Sn is empty. A site of S is empty, and around it Sn–Sn is 3.20 Å, against 3.96 Å in the perfect sheet. Of the host's atoms, these have drawn together: S–Sn from 3.37 to 2.62 Å (×2), S–Sn from 3.37 to 2.64 Å, S–Sn from 3.37 to 2.65 Å, S–Sn from 3.37 to 2.66 Å and S–Sn from 3.37 to 2.67 Å, among others. Of the host's atoms, these have drawn apart: S–Sn from 2.66 to 3.31 Å, S–Sn from 2.66 to 3.32 Å, S–Sn from 2.66 to 3.33 Å (×2), S–Sn from 2.66 to 3.39 Å and S–Sn from 2.66 to 3.40 Å, among others. The sheet bends by 0.3 Å across the cell.", "largest_moments_μB": ["Sn 0.40", "Sn 0.32"], "Bader_charges_e": ["S -1.01"], "one_electron_levels_in_the_gap_eV": {"HSE06": ["0.68: up, filled, 73% on Sn, 27% on S", "1.77: down, empty, 75% on Sn, 25% on S"], "r²SCAN+rVV10 with spin–orbit coupling": ["0.56: filled", "1.35: empty"]}, "charge_correction_eV": 0.51, "nearest_atoms": ["S -0.28 -0.25 -0.11", "Sn -0.40 2.19 -1.25", "Sn -2.51 0.41 1.02", "Sn -0.90 -1.73 -2.09", "Sn 2.72 2.90 -1.14", "S 2.90 -1.51 1.27", "Sn -2.97 -3.69 1.33", "S -1.37 2.77 1.05", "Sn 0.71 -3.79 1.29", "Sn 2.77 -1.61 -1.24", "S -2.91 -3.04 -1.16", "S -3.49 0.69 -1.37", "S 0.84 -3.48 -1.25", "S 2.85 3.45 1.32", "S 4.63 1.05 -0.86", "Sn 4.68 0.36 1.62"], "next_states_found": [{"higher_by_eV": {"HSE06": 0.09}, "net_spin_μB": 1, "structure": "A site of Sn is empty, and around it S–S is 3.77 Å, against 3.66 Å in the perfect sheet. A site of S is empty, and around it Sn–Sn is 3.15 Å, against 4.16 Å in the perfect sheet. The two sites are 2.66 Å apart. Of the host's atoms, these have drawn together: S–Sn from 3.37 to 2.54 Å, S–Sn from 3.37 to 2.61 Å, S–Sn from 3.37 to 2.64 Å, S–Sn from 3.37 to 2.66 Å and S–Sn from 3.37 to 2.69 Å, among others. Of the host's atoms, these have drawn apart: S–Sn from 2.66 to 3.18 Å, S–Sn from 2.66 to 3.24 Å, S–Sn from 2.66 to 3.26 Å, S–Sn from 2.66 to 3.31 Å and S–Sn from 2.66 to 3.36 Å, among others. The sheet bends by 0.3 Å across the cell."}, {"higher_by_eV": {"HSE06": 0.13}, "net_spin_μB": 1, "structure": "A site of Sn is empty, and around it S–S is 3.99 Å, against 3.66 Å in the perfect sheet. A site of S is empty, and around it Sn–Sn is 3.17 Å, against 4.16 Å in the perfect sheet. The two sites are 2.66 Å apart. Of the host's atoms, these have drawn together: S–Sn from 3.37 to 2.79 Å and Sn–Sn from 4.16 to 3.17 Å. The sheet bends by 0.2 Å across the cell."}]}, {"charge": -2, "method": "HSE06", "net_spin_μB": 0, "structure": "A site of Sn is empty, and around it S–S is 3.71 Å, against 3.66 Å in the perfect sheet. A site of S is empty, and around it Sn–Sn is 3.11 Å, against 4.16 Å in the perfect sheet. The two sites are 2.66 Å apart. Of the host's atoms, these have drawn together: S–Sn from 3.37 to 2.65 Å, S–Sn from 3.37 to 2.67 Å, S–Sn from 3.37 to 2.73 Å and Sn–Sn from 4.16 to 3.11 Å. Of the host's atoms, these have drawn apart: S–Sn from 2.66 to 3.21 Å, S–Sn from 2.66 to 3.34 Å and S–Sn from 2.66 to 3.54 Å. The sheet bends by 0.3 Å across the cell.", "one_electron_levels_in_the_gap_eV": {"HSE06": ["0.80: filled, 79% on Sn, 21% on S"], "r²SCAN+rVV10 with spin–orbit coupling": ["0.64 (×2): filled"]}, "charge_correction_eV": 2.07, "nearest_atoms": ["Sn -2.50 0.16 0.96", "S 1.05 1.10 -0.90", "Sn -1.32 -1.24 -1.56", "S 3.17 -1.21 1.08", "Sn 0.74 -3.39 1.36", "Sn -2.99 -3.41 0.97", "S -0.95 3.45 1.05", "S 2.99 3.49 1.14", "S 0.72 -2.86 -1.10", "Sn 2.58 -1.02 -1.42", "S -2.98 1.42 -1.28", "Sn 4.93 0.70 1.46", "S -4.92 -0.95 0.71", "Sn 2.87 2.90 -1.37"], "next_states_found": [{"higher_by_eV": {"HSE06": 0.29}, "net_spin_μB": 0, "structure": "One S lies 1.23 Å inwards and 1.38 Å sideways from a site of S, with 3 Sn at 2.52, 2.57 and 2.76 Å. One Sn lies 1.20 Å sideways from a site of Sn, with 2 S at 2.64 and 2.76 Å and 1 Sn at 3.04 Å. From it, that site's other neighbours are 1 S at 3.70 Å. A site of Sn is empty. A site of S is empty. Of the host's atoms, these have drawn together: S–Sn from 3.37 to 2.59 Å, S–Sn from 3.37 to 2.60 Å, S–Sn from 3.37 to 2.63 Å, S–Sn from 3.37 to 2.64 Å and S–Sn from 3.37 to 2.66 Å, among others. Of the host's atoms, these have drawn apart: S–Sn from 2.66 to 3.21 Å, S–Sn from 2.66 to 3.28 Å, S–Sn from 2.66 to 3.33 Å (×2), S–Sn from 2.66 to 3.35 Å and S–Sn from 2.66 to 3.39 Å, among others. The sheet bends by 0.3 Å across the cell."}]}], "lowest_neutral_shapes_of_the_search": [{"method": "r²SCAN+rVV10, roughly, in the small cell", "above_the_lowest_eV": 0.0, "net_spin_μB": 0, "structure": "One S lies 0.61 Å inwards and 1.27 Å sideways from a site of S, with 3 Sn at 2.54, 2.60 and 2.89 Å. From it, that site's other neighbours are 1 Sn at 4.19 Å. One S lies 0.61 Å inwards and 0.91 Å sideways from a site of S, with 4 Sn at 2.63 (×2), 2.73 and 2.83 Å. One Sn lies 0.52 Å inwards and 0.99 Å sideways from a site of Sn, with 4 S at 2.59, 2.73, 2.84 and 2.89 Å. A site of Sn is empty. A site of S is empty. Of the host's atoms, these have drawn together: S–Sn from 3.31 to 2.79 Å."}, {"method": "r²SCAN+rVV10, roughly, in the small cell", "above_the_lowest_eV": 0.1, "net_spin_μB": 0, "structure": "One Sn lies 1.11 Å inwards and 0.32 Å sideways from a site of S, with 3 S at 2.59, 2.66 and 2.90 Å. From it, that site's other neighbours are 1 Sn at 3.52 Å. A site of Sn is empty, and around it S–S is 3.46 Å, against 3.96 Å in the perfect sheet. A site of Sn is empty, and around it S–S is 3.95 Å, against 3.62 Å in the perfect sheet. Of the host's atoms, these have drawn together: S–Sn from 3.31 to 2.73 Å."}, {"method": "r²SCAN+rVV10, roughly, in the small cell", "above_the_lowest_eV": 0.17, "net_spin_μB": 0, "structure": "A site of Sn is empty, and around it S–S is 3.60 Å, against 3.62 Å in the perfect sheet. A site of S is empty, and around it Sn–Sn is 4.73 Å, against 4.17 Å in the perfect sheet. The two sites are 2.67 Å apart. Of the host's atoms, these have drawn together: S–Sn from 3.31 to 2.69 Å and S–Sn from 3.31 to 2.73 Å."}], "the_same_neutral_atoms_as_another_defect": {"lower_by_eV": {"HSE06": 0.2, "r²SCAN+rVV10": 0.21}, "method": "HSE06", "net_spin_μB": 0, "structure": "One Sn lies 0.77 Å inwards and 1.15 Å sideways from a site of Sn, with 3 S at 2.55, 2.61 and 2.64 Å. A site of Sn is empty, and around it S–S is 3.97 Å, against 3.96 Å in the perfect sheet. A site of S is empty. Of the host's atoms, these have drawn together: S–Sn from 3.37 to 2.79 Å. The sheet bends by 0.2 Å across the cell."}, "run_times": ["r²SCAN+rVV10 single point in our DFT code (48 atoms): 20 s on 4 vCPUs (AMD EPYC).", "r²SCAN+rVV10 rough relaxations of the search, up to eight in turn, in our DFT code, 18 runs (46 atoms): 43 to 982 s each on 4 vCPUs (AMD EPYC 9755).", "relaxations with a learned potential, and not DFT (46 atoms): 3 s on one shared H100.", "r²SCAN+rVV10 single point in our DFT code, 7 runs (98 to 100 atoms): 27 to 144 s each on 16 vCPUs (AMD EPYC, AMD EPYC 9755).", "r²SCAN+rVV10 relaxation in our DFT code, 11 runs (98 atoms): 128 to 522 s each on 16 vCPUs (AMD EPYC 9755).", "HSE06 single point in our DFT code (100 atoms): 14 s on one H100.", "HSE06 relaxation in our DFT code, 20 runs (98 atoms): 12 to 42 s each on one H100.", "r²SCAN+rVV10 search for a lower electronic state in our DFT code, 7 runs (98 atoms): 191 to 340 s each on 16 vCPUs (AMD EPYC 9755).", "HSE06 search for a lower electronic state in our DFT code, 7 runs (98 atoms): 27 to 36 s each on one H100.", "screened hybrid single point in our DFT code (100 atoms): 29 s on one H100.", "screened hybrid single point with a search for a lower electronic state in our DFT code, 5 runs (98 atoms): 33 to 84 s each on one H100.", "rev-vdW-DF2 single point in our DFT code (100 atoms): 29 s on 16 vCPUs (AMD EPYC).", "rev-vdW-DF2 relaxation with a search for a lower electronic state in our DFT code, 5 runs (98 atoms): 121 to 388 s each on 16 vCPUs (AMD EPYC 9755).", "r²SCAN+rVV10 spin–orbit single point in our DFT code (100 atoms): 15 s on one H200.", "r²SCAN+rVV10 spin–orbit single point with a search for a lower electronic state in our DFT code, 5 runs (98 atoms): 12 to 28 s each on one H100.", "r²SCAN+rVV10 single point in our DFT code (196 atoms): 10 s on one H200.", "r²SCAN+rVV10 relaxation in our DFT code, 5 runs (194 atoms): 16 to 31 s each on one H100."]}